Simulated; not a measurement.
{"formula": "Ni12GaGe3", "space_group": "P4/mmm", "property": "orbital make-up of the electronic states", "method": {"name": "r²SCAN, with Löwdin's projections of the states", "program": "our DFT code", "known_error": "In our tests on 61 crystals, our DFT code and VASP agreed within 0.05 eV on a centre and 1 point on a share nine times in ten, but another choice of orbitals often changes a share by 10 to 60% of itself, and typically moves a centre by 0.1 eV, or by 0.3 for an early metal's d and 0.7 for a metal's p."}, "notes": ["Our DFT code projects the states on free atoms' orbitals, made orthogonal by Löwdin's method, and our own script averages over energy, so counts and shares are approximate.", "A shell's centre is the mean energy of the middle 80% of its filled states, over all its element's atoms, and its marks are the means around their 10% and 90% points. Its count includes its share of the bonds, so a formally empty shell has one too.", "Energies are from the Fermi level, and states are counted down to −12 eV, or −17 for Ga 4s, Ga 4p, Ge 4s and Ge 4p. A shell may have gaps between its marks, so its centre is a mean and needn't be a level. Weight in a distant band can pull a mark far out, and the centre too.", "Densities of states are of both spins, and are converged to about 5%, except beside narrow peaks and in dips. Those at the Fermi level are averaged over about 0.1 eV, so beside a steep edge they take in its tail.", "The rest of the states lies in shells that aren't named, such as most elements' outer s, or in no orbital, as between the atoms. Most metals' empty p shells aren't projected on, so their neighbours' counts and shares take in part of that weight."], "caution": "The crystal's structure or ground state is in some doubt; see the notes after the results.", "values": {"filled_shells": {"Ni 3d": {"electrons_per_atom": 8.9, "centre_eV": -2.01, "lower_mark_eV": -4.0, "upper_mark_eV": -0.7}, "Ga 4s": {"electrons_per_atom": 1.3, "centre_eV": -7.42, "lower_mark_eV": -9.7, "upper_mark_eV": -2.0}, "Ga 4p": {"electrons_per_atom": 2.5, "centre_eV": -4.38, "lower_mark_eV": -7.6, "upper_mark_eV": -1.9}, "Ge 4s": {"electrons_per_atom": 1.5, "centre_eV": -9.78, "lower_mark_eV": -11.8, "upper_mark_eV": -3.2}, "Ge 4p": {"electrons_per_atom": 3.0, "centre_eV": -4.97, "lower_mark_eV": -7.4, "upper_mark_eV": -2.4}}, "states_at_the_fermi_level_per_eV_per_atom": 0.55, "mean_states_per_eV_per_atom_in_ranges_from_the_fermi_level": {"−1.5 to 0 eV": 2.01, "−0.3 to 0 eV": 0.66, "0 to 0.3 eV": 0.43, "0 to 1.5 eV": 0.45}, "shares_at_the_fermi_level_percent": {"Ni 3d": 96, "Ge 4p": 2, "Ga 4p": 1, "the rest": 1}, "states_at_the_fermi_level_per_eV_per_atom_of_its_element": {"Ni 3d": 0.7, "Ga 4s": 0.013, "Ga 4p": 0.048, "Ge 4s": 0.003, "Ge 4p": 0.063}}, "structure": {"cell": {"a": 3.534, "c": 14.139}, "sites": [["Ni", "1a", 0, 0, 0], ["Ni", "1b", 0, 0, 0.5], ["Ni", "2g", 0, 0, 0.2509], ["Ni", "4i", 0, 0.5, 0.1256], ["Ni", "4i", 0, 0.5, 0.3751], ["Ga", "1c", 0.5, 0.5, 0], ["Ge", "1d", 0.5, 0.5, 0.5], ["Ge", "2h", 0.5, 0.5, 0.249]], "relaxed_in": "r²SCAN", "starting_structure": "a calculated one from the Alexandria database"}, "ground_state": {"method": "r²SCAN", "program": "our DFT code", "energy_above_hull_meV_per_atom": 0, "magnetic_order": "ferromagnetic", "kind_of_order_is_decided_in_this_method": false}, "notes_on_the_results": {"notes": ["Within 1.5 eV of the Fermi level the density of states, per eV and atom and averaged over about 0.1 eV, is highest (3.30) at −1.30 eV. It stays above half of that from −1.58 to −0.63 eV, which reaches beyond those 1.5 eV. Within 1.5 eV of the Fermi level it is lowest (0.30) at +0.35 eV.", "The remaining notes are on the crystal's structure and ground state.", "The magnetic order is undecided, since the lowest states are too close to rank with confidence. DFT often gives a metal weak moments that the real one lacks, so this one's may not be real."]}, "run_times": {"this_property": ["Our DFT code, r²SCAN single point with density of states (16 atoms, 300 k-points, 1,805-point k-mesh for the density of states, spin-polarised): 53 s on 16 vCPUs (AMD EPYC)."]}}